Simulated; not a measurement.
{"formula": "Ag4Au2Sn3", "space_group": "C2/m", "property": "Bader charges", "method": {"name": "r²SCAN, with Bader's analysis of the density", "program": "our DFT code", "known_error": "In our tests on over 100 crystals, our DFT code's and VASP's mean charges of an element differed by 0.01 e in the median, and by about 0.3 e at most, in perchlorates, where our DFT code's match a calculation with all the electrons."}, "notes": ["Sites are numbered by element in the order of the structure's list, and are given only where an element's atoms differ by 0.05 e or more.", "A Bader charge is not an oxidation state: in a salt it's usually smaller, and in an alloy it also counts how the atoms share the space.", "Our own script averages the atoms' charges, and gives any maximum of the density on a bond between two like atoms of a non-metal or metalloid to those atoms.", "Electrons between the atoms, as in an electride, count as an atom's unless the density has a maximum there.", "The values leave out spin–orbit coupling."], "structure": {"cell": {"a": 8.443, "b": 4.789, "c": 10.118, "beta": 113.03}, "sites": [["Ag", "4i", 0.0952, 0, 0.7581], ["Ag", "4i", 0.3614, 0, 0.0613], ["Au", "4i", 0.2901, 0, 0.3309], ["Sn", "2a", 0, 0, 0], ["Sn", "4i", 0.3574, 0, 0.6285]], "relaxed_in": "r²SCAN", "starting_structure": "a calculated one from the Alexandria database"}, "values": {"mean_charges_e": {"Ag": -0.05, "Au": -0.71, "Sn": 0.54}, "charges_of_unlike_sites_e": {"Ag1": 0.01, "Ag2": -0.1, "Sn1": 0.36, "Sn2": 0.62}, "mean_basin_volumes_Å3": {"Ag": 19.1, "Au": 23.9, "Sn": 21.3}}, "ground_state": {"method": "r²SCAN", "program": "our DFT code", "energy_above_hull_meV_per_atom": 48, "magnetic_order": "none"}, "notes_on_the_results": {"notes": ["The remaining notes are on the crystal's structure and ground state.", "The crystal's relaxation began in space group P-1 with 9 atoms in the primitive cell, and ended within 0.03 Å of the higher symmetry of space group C2/m."]}, "run_times": {"this_property": ["Our DFT code, r²SCAN single point with Bader charges (9 atoms, 528 k-points): 27 s on 16 vCPUs (AMD EPYC)."]}}